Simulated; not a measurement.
{"material": "amorphous Zn₅₀Ge₂₆Si₂₄ oxide", "nominal_atomic_percent": {"Ge": 10.4, "O": 60.0, "Si": 9.6, "Zn": 20.0}, "how_its_cells_were_made": "The learned potential PET-MAD-S 1.6 cooled 6 melts of about 100 atoms (starting temperature 3600 to 4100 K) at 80 to 89 K/ps, with its pressure corrected to DFT's, to 45% of their starting temperature, and then to 300 K in a few ps. VASP, in r²SCAN+rVV10 without spin, then relaxed each glass's atoms and volume at 0 K. Springs kept the hot anions from pairing. So fast a quench leaves more disorder than a real glass has, and the composition may really crystallise or unmix.", "cell": "Number 2 of 6. One cell's values scatter about the glass's.", "atoms_in_the_cell": {"Ge": 11, "O": 60, "Si": 9, "Zn": 20}, "structure": {"method": "A learned potential's quench, last relaxed in r²SCAN+rVV10 by our DFT code.", "cubic_cell_side_angstrom": 10.796, "positions_angstrom": {"Ge": [[7.86, 10.3, 2.83], [6.49, 1.9, 2.24], [4.72, 0.24, 10.5], [9.74, 8.87, 8.84], [0.0, 1.11, 9.38], [9.91, 1.19, 1.63], [8.69, 3.53, 3.42], [0.89, 3.83, 7.95], [3.24, 9.58, 8.08], [3.7, 2.2, 4.03], [10.3, 6.41, 0.03]], "O": [[6.05, 5.97, 8.05], [4.41, 9.58, 5.28], [3.94, 2.46, 5.71], [0.73, 3.08, 6.41], [2.63, 3.48, 3.46], [8.2, 9.99, 4.53], [1.7, 1.13, 9.97], [1.17, 8.53, 3.19], [7.36, 2.5, 3.72], [8.1, 5.14, 3.05], [4.05, 8.4, 2.5], [4.93, 2.62, 2.81], [9.95, 2.91, 2.29], [8.27, 9.08, 9.75], [8.08, 0.98, 1.79], [9.34, 7.86, 7.47], [3.51, 0.59, 1.0], [6.88, 7.29, 3.31], [10.47, 10.44, 8.42], [3.7, 6.01, 6.86], [6.14, 0.16, 2.89], [8.89, 5.73, 10.12], [6.2, 0.09, 6.85], [1.0, 1.26, 1.67], [2.92, 0.22, 7.17], [3.06, 0.59, 3.8], [8.12, 4.44, 7.6], [9.78, 0.8, 10.74], [10.1, 7.16, 1.59], [5.67, 3.34, 7.36], [9.88, 10.47, 2.63], [2.04, 8.31, 8.12], [2.6, 3.73, 8.25], [5.78, 5.26, 4.72], [5.98, 9.87, 0.0], [0.9, 5.37, 0.0], [1.35, 9.68, 0.56], [7.92, 9.01, 1.6], [7.6, 1.79, 9.26], [0.13, 1.56, 4.49], [5.8, 1.65, 0.48], [9.57, 3.79, 4.9], [0.63, 9.57, 5.5], [6.58, 8.2, 6.09], [2.73, 5.88, 1.92], [0.01, 7.86, 9.87], [10.62, 2.78, 8.92], [3.24, 4.05, 0.27], [7.42, 3.28, 1.03], [6.38, 4.07, 9.75], [1.64, 7.05, 5.12], [4.77, 8.77, 7.72], [9.81, 7.65, 4.55], [9.23, 1.47, 6.37], [3.53, 9.76, 9.8], [6.57, 7.31, 0.19], [5.68, 5.39, 1.99], [3.17, 6.66, 10.2], [0.4, 5.51, 7.85], [4.53, 1.39, 9.17]], "Si": [[0.57, 8.16, 4.64], [6.61, 4.43, 8.1], [6.88, 2.61, 10.4], [1.94, 0.39, 0.65], [10.24, 2.49, 5.65], [2.5, 5.5, 0.37], [7.19, 8.82, 0.12], [5.57, 9.43, 6.4], [6.52, 5.71, 3.39]], "Zn": [[3.94, 4.12, 6.69], [2.67, 7.3, 3.21], [8.43, 8.33, 5.73], [8.77, 7.19, 2.94], [2.4, 10.48, 5.38], [9.97, 10.72, 4.88], [9.24, 5.88, 8.02], [5.56, 6.51, 6.15], [1.03, 2.63, 3.13], [4.71, 1.42, 7.19], [2.06, 8.31, 10.16], [7.15, 5.36, 0.33], [3.24, 2.69, 9.72], [5.36, 7.44, 1.69], [4.0, 4.28, 2.15], [4.33, 6.61, 8.66], [7.65, 1.38, 7.42], [0.02, 8.99, 1.76], [1.84, 6.67, 6.99], [4.49, 10.01, 3.36]]}}, "density": {"method": "The volume that VASP's r²SCAN+rVV10 gave after the learned potential's quench.", "known_error": "It was 4% from the measured density (root mean square) in 45 oxide glasses and dense films.", "g_per_cm3": 4.38}, "thermal_conductivity": {"method": "Calculated by the harmonic theory of Allen and Feldman, in r²SCAN+rVV10 without spin, by our plane-wave PAW DFT code. That relaxed the cell's atoms again at its volume, to 0.003 eV/Å, and found its force constants by perturbation theory, at 500 eV and Γ. They were interpolated to 4×4×4 wavevectors, with the long-ranged forces of the Born charges. A mode's diffusivity sums its couplings to the others by the heat flux, and we gave that sum's delta function a Gaussian's standard deviation of 1.1 meV, which is four spacings of the lower half of the modes. The modes have Bose–Einstein statistics, and the structure is frozen at every temperature. Anharmonicity, the long free paths of sound waves, any electrons' heat and a film's interfaces are left out.", "known_error": "It usually reads low, and it failed its check on films. For about 55 bulk oxide glasses at room temperature, it gave a median 0.8 of the measured value, and 0.65 to 1.1 for eight in ten. About a quarter of those were measured as diffusivities, which we multiplied by our own heat capacities. For 19 oxide and nitride films the median was 0.8 too, but that range was 0.5 to 1.6, and it predicted the changes between one laboratory's films no better than assuming none. In–Zn and In–Ga–Zn oxides read 0.45 to 0.75, and no oxide of Hf or Zr could be checked. Other temperatures are nearly unchecked, and the cold values can be much lower still, as Si₃N₄'s was at 100 K.", "at_300_k_w_per_m_k": 0.61, "along_x_y_and_z_at_300_k_w_per_m_k": [0.653, 0.592, 0.584], "by_temperature_w_per_m_k": {"100 K": 0.373, "150 K": 0.475, "200 K": 0.537, "250 K": 0.58, "300 K": 0.61, "400 K": 0.649, "500 K": 0.671, "600 K": 0.685}}, "dielectric_response": {"method": "Perturbation theory in r²SCAN+rVV10 by our DFT code, on a shifted 2×2×2 mesh, with the ions' part from the harmonic modes at Γ. One soft mode can dominate that part in a cell.", "known_error": "These weren't themselves checked against measurements. In 356 oxide cells both constants were a median 2% above those of a method in VASP, whose static constant erred by about 25% against measured oxides. That one was 1.6 to 1.8 times too high for five of nine films with much La or Zr, and only 0.4 to 0.6 of the four highest measured constants, those of Nb₂O₅, SrTa₂O₆, LaLuO₃ and a bismuth borate.", "electronic_dielectric_constant": 3.16, "static_dielectric_constant": 8.71, "mean_born_charges_e": {"Ge": 3.41, "O": -1.8, "Si": 3.12, "Zn": 2.13}}, "run_times": ["r²SCAN+rVV10 relaxation, perturbation theory with a field and Allen–Feldman sums in our DFT code (100 atoms): 565 s on 16 vCPUs (AMD EPYC)."]}